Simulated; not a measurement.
{"formula": "Mo8Ga40C", "space_group": "R-3", "property": "band gap", "method": {"name": "HSE06, without phonons or spin–orbit coupling", "program": "dft", "known_error": "In our tests HSE06 closed several narrow gaps, of up to 0.3 eV, and an optical one of 0.75 eV. A zero can also be false where the real crystal has a lower symmetry."}, "structure": {"cell": {"a": 13.865, "c": 15.146}, "sites": [["Mo", "6c", 0, 0, 0.29], ["Mo", "18f", 0.0179, 0.3137, 0.0968], ["Ga", "3a", 0, 0, 0], ["Ga", "9d", 0.5, 0, 0.5], ["Ga", "18f", -0.0007, 0.8169, 0.2831], ["Ga", "18f", 0.0079, 0.3199, 0.2674], ["Ga", "18f", 0.0107, 0.1307, 0.1626], ["Ga", "18f", 0.0149, 0.8714, 0.5915], ["Ga", "18f", 0.0165, 0.4842, 0.1606], ["Ga", "18f", 0.0966, 0.5579, 0.6673], ["C", "3b", 0, 0, 0.5]], "relaxed_in": "r²SCAN", "starting_structure": "a calculated one from the Materials Project"}, "values": {"band_gap_eV": 0.0}, "ground_state": {"method": "r²SCAN", "program": "dft", "energy_above_hull_meV_per_atom": 89, "band_gap_eV": 0.0, "magnetic_order": "none"}, "run_times": {"this_property": ["HSE06 single point with band energies (49 atoms, 2×2×2 k-mesh, bands at 8 k-points): 87 s on 32 vCPUs (AMD EPYC)."]}}